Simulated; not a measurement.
{"formula": "ThGa", "space_group": "Pnma", "property": "optical response and colour of a metal", "method": {"name": "r²SCAN", "program": "dft", "known_error": "In our tests on 21 metals, its reflectance near 633 nm missed the measured one by 4 percentage points in the median, but by 19 to 28 in copper, TiN and AuAl₂, and in an earlier test by 38 in VN."}, "notes": ["The spectrum is that of independent particles, without local fields or spin–orbit coupling. The free electrons' damping isn't calculated, but taken as 0.1 eV. The transitions between bands are smeared by 0.1 eV, and their lifetimes, which would smooth peaks and dips, are left out.", "A reflectance is a flat surface's at normal incidence, and the colour is that of its mirror reflection in daylight. They and ε are means over polarisations. The film is free-standing and has that mean ε, and the sunlight is AM1.5G. The sphere is far smaller than the wavelength, and a value for a range is a mean over photon energy.", "These are the figures of the magnetic order that is given, and can change much with that order. The plasma energy and colour can be far off if the moments are false.", "The lowest plasmon is taken as the first energy at which ε₁ rises through zero with an ε₂ under 2, or under 5 if that zero is sharp. The strongest peak of energy loss can lie far higher. Over 8 eV ε₁ often grazes zero, so the plasmon can be many eV wide, and another zero could have counted. Its energy hasn't been tested against measurement."], "caution": "The crystal's structure or ground state is in some doubt; see the notes after the results.", "structure": {"cell": {"a": 16.468, "b": 4.137, "c": 6.066}, "sites": [["Th", "4c", 0.0359, 0.25, 0.2512], ["Th", "4c", 0.2863, 0.25, 0.5147], ["Ga", "4c", 0.1072, 0.25, 0.7565], ["Ga", "4c", 0.357, 0.25, 0.0069]], "relaxed_in": "r²SCAN", "starting_structure": "a measured one from the Crystallography Open Database"}, "values": {"unscreened_plasma_energy_of_free_electrons_eV": 3.06, "least_unscreened_plasma_energy_over_polarisations_eV": 2.16, "polarisation_of_plasmon_and_onset": "along b", "lowest_plasmon_eV": 13.84, "interband_onset_eV": null, "reflectance_percent": {"450 nm": 61, "550 nm": 60, "633 nm": 59, "650 nm": 59}, "permittivity_at_633_nm": {"ε1": -0.51, "ε2": 28}, "interband_ε2": {"0.5 eV": 47, "0.75 eV": 33, "1 eV": 38, "1.25 eV": 34, "1.5 eV": 32, "2 eV": 27, "3 eV": 14, "5 eV": 7.8}, "plasmonic_quality_−ε1/ε2_at_633_nm": 0.02, "colour_CIELAB": {"L*": 82, "a*": 1, "b*": -1, "C*": 1}, "sunlight_absorbed_by_an_opaque_piece_percent": 40, "daylight_through_a_10_nm_film_percent": 17, "width_of_hyperbolic_range_eV": 0.0, "absorption_of_a_small_sphere_in_water_um2_per_um3": {"400 to 700 nm": 13, "700 to 1350 nm": 4.0}, "mean_interband_ε2_from_800_to_2500_nm": 35}, "ground_state": {"method": "r²SCAN", "program": "dft", "energy_above_hull_meV_per_atom": 0, "magnetic_order": "ferromagnetic", "kind_of_order_is_decided_in_this_method": false}, "notes_on_the_results": {"notes": ["The free electrons' plasma energy is 3.06 eV (2.2 along a, 4.2 along b and 2.5 along c). The plasmon is given for light polarised along b, where the crystal conducts best. That polarisation's ε₁ first rises through zero at 0.75 eV, but with an ε₂ of 38 that is too damped to count as a plasmon. The lowest zero that is sharp, or has little loss, is the plasmon at 13.84 eV.", "Up to 8 eV, the mean ε₂ of the transitions between bands has a local peak of 11 at 5.7 eV. For light polarised along b, the ε₂ of the transitions between bands is already over 1 at 0.3 eV, the lowest energy that is looked at, so no onset is given. A clear window, in which it stays under 1 just above the plasmon, is looked for only where the plasmon lies under 5 eV.", "At 633 nm, by axis, ε is −0.14 + 28i along a, −1.8 + 25i along b and 0.43 + 31i along c.", "Between 0.5 and 5 eV, a small sphere of it in water absorbs with its most prominent peak at 4.15 eV, where its cross-section for each volume is 65 μm² per μm³ and ε is −1.8 + 4.6i for the polarisation that absorbs most. The sphere's plasmon needs ε₁ near −3.5 and a small ε₂.", "From 3.92 eV to 4.40 eV, ε₁ is negative for one polarisation and positive for another, and that is the widest of several such stretches. But to count as hyperbolic it has to be larger in size than ε₂ in both, and no such range is 0.05 eV wide. Within that stretch it comes nearest at 4.32 eV, where ε is 0.70 + 6.5i along a, −0.46 + 4.3i along b and −0.37 + 6.3i along c.", "The remaining notes are on the crystal's structure and ground state.", "The magnetic order is undecided, since a rougher run with opposed spins, which are slight within the atomic spheres, ended near or below parallel spins and wasn't followed up. DFT often gives a metal weak moments that the real one lacks, so this one's may not be real."]}, "run_times": {"this_property": ["r²SCAN single point with independent-particle optics (16 atoms, 216 k-points, 210 empty bands, spin-polarised): 3.6 h on 16 vCPUs (AMD EPYC)."]}}